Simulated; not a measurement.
{"formula": "SrSnSeS", "space_group": "Pmm2", "property": "second-order optical susceptibility", "method": {"name": "r²SCAN perturbation theory to third order, for the electrons at low frequency with the ions held, on the structure from r²SCAN+rVV10", "program": "The DFT code, with our own scripts for the figures over directions", "known_error": "The error of these figures isn't known, since our tests against measurement counted no such run."}, "notes": ["The response has local fields but no excitons, and keeps r²SCAN's own gap, which is about 0.9 eV on its k-mesh, though a mesh can miss the band edges.", "Where a cation has a lone pair, as Pb, Bi and Sn can, r²SCAN can greatly overstate the polar distortion, as it did in PbTiO₃ and Sn₂P₂S₆.", "The values leave out spin–orbit coupling.", "The remaining notes are on the crystal's structure and ground state.", "With spin–orbit coupling a gap in r²SCAN+rVV10 is usually too narrow, so it needn't be nearer the real one than the gap without."], "caution": "Some of these results are doubtful; see the notes after them.", "structure": {"cell": {"a": 4.229, "b": 5.996, "c": 4.424}, "sites": [["Sr", "1a", 0, 0, 0], ["Sn", "1d", 0.5, 0.5, 0.464], ["Se", "1c", 0.5, 0, 0.4959], ["S", "1b", 0, 0.5, 0.0785]], "relaxed_in": "r²SCAN+rVV10", "starting_structure": "a calculated one from the Alexandria database"}, "values": {"powder_d_pm_per_V": null, "largest_d_with_pump_and_harmonic_polarised_alike_pm_per_V": null}, "ground_state": {"method": "r²SCAN+rVV10", "program": "dft", "energy_above_hull_meV_per_atom": 61, "magnetic_order": "none"}, "notes_on_the_results": {"notes": ["This run failed a check, so its figures are only in these notes, as calculated, and aren't given as values. In r²SCAN+rVV10 the least direct gap is only 0.44 eV, under our limit of 0.7 eV, below which a response of third order depends strongly on the gap, and may not be converged.", "d = χ⁽²⁾/2 in pm/V, with x, y and z along a, b and c: d₃₁ = +842, d₃₃ = +241, d₃₂ = +182, and symmetry gives the rest.", "Kurtz and Perry's root mean square over orientations, as for a powder, is 609 pm/V. With the pump and its harmonic polarised alike, d reaches 1022 pm/V, at θ = 53° from z and φ = 0° from x.", "The electrons' refractive index at low frequency is 3.219 for light polarised along a, 4.004 along b and 2.971 along c. Miller's ratio, the powder's d over the cube of the mean susceptibility of 10.7, is 0.491 pm/V. The run bounds its own numerical error at 0.18 pm/V in an entry of d.", "A vibration at Γ is imaginary, at 53i cm⁻¹, so in r²SCAN+rVV10 the crystal would distort, unless zero-point motion or heat holds it. The values are for the structure as it stands.", "The remaining notes are on the crystal's structure and ground state.", "In r²SCAN+rVV10, a gap as narrow as this crystal's is often half the real one, or less."]}, "run_times": {"this_property": ["r²SCAN DFPT Raman tensors and χ⁽²⁾ with their ground state (4 atoms, 120 k-points, 2,156-point k-mesh for the density and further k-points of its own for the field's response): 5.6 min on 16 vCPUs (Intel Xeon)."]}}